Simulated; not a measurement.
{"formula": "Na2SrCdAs2", "space_group": "Pmc2_1", "property": "effective masses", "method": {"name": "r²SCAN+rVV10 without spin–orbit coupling or phonons, as the bare bands' conductivity masses, averaged over each edge's carriers at 300 K", "program": "The DFT code and BoltzTraP2 26.3.1", "known_error": "In our tests against HSE06 with spin–orbit coupling, r²SCAN's mean masses were 8% off for the electrons of 12 semiconductors and 13% off for the holes of nine, which were mostly too light."}, "notes": ["A carrier's mass is the harmonic mean over directions.", "The distance to the next band is the least at one k-point, among the states within 0.1 eV of the edge."], "caution": "The crystal's structure or ground state is in some doubt; see the notes after the results.", "values": {"electron_mass_mₑ": 0.095, "electron_masses_by_direction_mₑ": {"along a": 0.082, "along c": 0.094, "along b": 0.11}, "electron_density_of_states_mass_mₑ": 0.088, "effective_density_of_conduction_states_at_300_K_per_cm3": 6.5e+17, "conduction_bottom_at": "Γ", "distance_to_the_next_conduction_band_eV": 0.86, "hole_mass_mₑ": 0.56, "hole_masses_by_direction_mₑ": {"along a": 0.22, "along c": 1.3, "along b": 17}, "hole_density_of_states_mass_mₑ": 1.5, "effective_density_of_valence_states_at_300_K_per_cm3": 4.6e+19, "valence_top_at": "Γ", "distance_to_the_next_valence_band_eV": 0.05}, "structure": {"cell": {"a": 4.495, "b": 8.624, "c": 7.629}, "sites": [["Na", "2a", 0, 0.1665, 0], ["Na", "2b", 0.5, 0.0782, 0.3256], ["Sr", "2a", 0, 0.436, 0.3711], ["Cd", "2b", 0.5, 0.3067, 0.7135], ["As", "2a", 0, 0.1522, 0.6167], ["As", "2b", 0.5, 0.378, 0.0817]], "relaxed_in": "r²SCAN+rVV10", "starting_structure": "a calculated one, made by putting other elements into a structure from the Materials Project or the Crystallography Open Database and relaxing it with the learned potential PET-OMat"}, "ground_state": {"method": "r²SCAN+rVV10", "program": "dft", "energy_above_hull_meV_per_atom": 0, "magnetic_order": "none"}, "notes_on_the_results": {"notes": ["The remaining notes are on the crystal's structure and ground state.", "At its size, the gap in r²SCAN+rVV10 is typically 20 to 40% too narrow, by our tests, and can be under half the real one."]}, "run_times": {"this_property": ["r²SCAN+rVV10 single point with band energies, 6 runs (12 atoms, 72 k-points): from 17 s (bands at 320 k-points) to 58 s (bands at 232 k-points) on 16 vCPUs, summing to 3.6 min.", "r²SCAN+rVV10 single point with band energies (12 atoms, 72 k-points, bands at 1 k-point): 22 s on 4 vCPUs (Intel Xeon).", "BoltzTraP2, band interpolation and Boltzmann transport (12 atoms, 4 bands, 598 irreducible k-points): 13 s on 4 vCPUs (AMD EPYC).", "Together these used 59 vCPU-minutes."]}}